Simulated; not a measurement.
{"formula": "YPSe2S2", "space_group": "P-1", "property": "spin–orbit splittings at the band edges", "method": {"name": "r²SCAN with spin–orbit coupling", "program": "dft", "known_error": "In our tests on 11 semiconductors with no atom heavier than tellurium, r²SCAN's split-off energies were typically 5% under the measured ones (in Carrier and Wei, arXiv:cond-mat/0403409), while its gaps are usually too narrow, and its spin splittings have had only one test against measurement (Sakano et al., arXiv:1205.3005)."}, "notes": ["The bands, and so the gap, were made self-consistent with spin–orbit coupling, with no atom moved.", "The crystal has an inversion, which with time reversal keeps every level twofold, so no band's spins are split.", "Coordinates of k are in the reciprocal axes of the conventional cell.", "The remaining notes are on the crystal's structure and ground state.", "The gap in r²SCAN+rVV10 is typically 20 to 30% too narrow, by our tests."], "caution": "The crystal's structure or ground state is in some doubt; see the notes after the results.", "values": {"r²SCAN_gap_without_the_coupling_eV": 1.79, "r²SCAN_gap_with_the_coupling_eV": 1.78, "valence_top_at": "near k = (0.51, 0.04, 0.25)", "conduction_bottom_at": "near k = (0.04, 0.01, 0.21)", "valence_spin_splitting_meV": 0, "valence_spin_splitting_coefficient_α_eV_Å": 0, "conduction_spin_splitting_meV": 0, "conduction_spin_splitting_coefficient_α_eV_Å": 0}, "structure": {"cell": {"a": 6.618, "b": 6.681, "c": 7.143, "alpha": 84.85, "beta": 87.4, "gamma": 80.59}, "sites": [["Y", "2i", 0.2093, 0.2022, 0.0671], ["P", "2i", 0.3084, 0.7645, 0.8028], ["Se", "2i", 0.0817, 0.0425, 0.7331], ["Se", "2i", 0.4243, 0.2683, 0.3844], ["S", "2i", 0.1301, 0.54, 0.7879], ["S", "2i", 0.3939, 0.7759, 0.0759]], "relaxed_in": "r²SCAN+rVV10", "starting_structure": "a calculated one from the Open Quantum Materials Database"}, "ground_state": {"method": "r²SCAN+rVV10", "program": "dft", "energy_above_hull_meV_per_atom": 18, "magnetic_order": "none"}, "notes_on_the_results": {"notes": ["Without the coupling, neither edge is a threefold level that lies clear of the other bands, so no split-off energy is given.", "The remaining notes are on the crystal's structure and ground state.", "Another structure of this formula, one from OQMD in space group P-1 too but with its atoms arranged differently, lies 13 meV per atom below the crystal."]}, "run_times": {"this_property": ["r²SCAN single point (12 atoms, 36 k-points): 11 s on 4 vCPUs (AMD EPYC).", "r²SCAN single point (12 atoms, 140 k-points): 13 s on 16 vCPUs (AMD EPYC).", "r²SCAN single point with band energies, 2 runs (12 atoms, 36 k-points): 9 s (bands at 76 k-points) and 13 s (bands at 125 k-points) on 16 vCPUs (AMD EPYC).", "r²SCAN+SOC single point with band energies (12 atoms, 36 k-points, with a search for the band edges over many further k-points): 17 s on 16 vCPUs (AMD EPYC).", "Together these used 15 vCPU-minutes."]}}